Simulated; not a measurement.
{"formula": "KMoO2(PO4)", "space_group": "Fddd", "property": "band gap under pressure", "method": {"name": "r²SCAN, from cells of slightly less and more volume with the shape and atoms relaxed, at 0 K", "program": "dft", "known_error": "In our tests of r²SCAN on nine mostly stiff crystals without moments, the gap's dE/d ln V was on average 1.0 eV from the measured one and its dE/dP 7 meV per GPa, though a soft crystal's error per GPa can be many times that."}, "notes": ["The remaining notes are on the crystal's structure and ground state.", "In a wide-gap oxide of Ti, V, Nb, Ta, Mo or W, the gap in r²SCAN is typically 0 to 15% below the measured edge of absorption, by our tests."], "values": {"gap_slope_with_pressure_meV_per_GPa": 48.7, "gap_slope_with_log_volume_eV": -1.92, "least_direct_gap_slope_with_log_volume_eV": -1.92, "hydrostatic_bulk_modulus_GPa": 39.5}, "structure": {"origin_choice": 2, "cell": {"a": 11.142, "b": 12.373, "c": 15.503}, "sites": [["K", "16e", 0.3444, 0.125, 0.125], ["Mo", "16f", 0.125, 0.4029, 0.125], ["P", "16g", 0.125, 0.125, 0.4908], ["O", "32h", 0.0337, 0.0683, 0.4294], ["O", "32h", 0.0627, 0.0387, 0.7061], ["O", "32h", 0.0781, 0.3158, 0.2027]], "relaxed_in": "r²SCAN", "starting_structure": "a calculated one from the Materials Project"}, "ground_state": {"method": "r²SCAN", "program": "dft", "energy_above_hull_meV_per_atom": 0, "band_gap_eV": 3.16, "magnetic_order": "none"}, "notes_on_the_results": {"notes": ["With 2% less and more volume (steps of 0.02 in ln V), and the shape and atoms relaxed, the pressure changes by +0.83 and −0.75 GPa, which is a bulk modulus of 39.5 GPa. Each 1% of volume changes a by 0.30%, b by 0.61% and c by 0.10%.", "The r²SCAN gap changes by +40 meV when squeezed and by −37 meV when stretched, so dE/d ln V is −1.92 eV and dE/dP is 48.7 meV per GPa.", "The gap stays direct, so the least direct gap has nearly the same slope."]}, "run_times": {"this_property": ["r²SCAN relaxation in a fixed cell, 6 runs (36 atoms, 75 k-points): from 21 s (3 steps) to 44 s (7 steps) on 16 vCPUs (AMD EPYC), summing to 3.3 min.", "r²SCAN single point with band energies, 3 runs (36 atoms, 16 k-points, bands at 36 k-points): 15 to 18 s each on 16 vCPUs (AMD EPYC), summing to 49 s.", "Together these used 66 vCPU-minutes."]}}